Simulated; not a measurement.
{"formula": "Tl2PaSb2S6", "space_group": "C2/m", "property": "effective masses", "method": {"name": "r²SCAN+rVV10 without spin–orbit coupling or phonons, as the bare bands' conductivity masses, averaged over each edge's carriers at 300 K", "program": "The DFT code and BoltzTraP2 26.3.1", "known_error": "We have no test on magnets or on bands as narrow as its holes', whose masses depend strongly on the functional, and whose real carriers often hop as small polarons."}, "notes": ["A carrier's mass is the harmonic mean over directions.", "The distance to the next band is the least at one k-point, among the states within 0.1 eV of the edge.", "A density-of-states mass is that of one band with both spins which would hold as many carriers.", "The moments are held in their order, which a real crystal may have lost at 300 K. Another order, even of nearly the same energy, can halve or double a heavy mass.", "Values are capped at 50 mₑ. A heavier mass is only rough, and the interpolation's noise can make it far too light.", "In reality an actinide's 5f bands are much changed by spin–orbit coupling and by correlation, which are left out, so the figures for any edge that is made of them are only a rough guide.", "Coordinates of k are in the reciprocal axes of the conventional cell.", "The remaining notes are on the crystal's structure and ground state.", "Few compounds of Pa have been made, so a missing competing phase is likelier than usual.", "A partly filled 5f shell has several states in r²SCAN, and a calculation can end in one that is up to 0.1 eV per atom above the lowest, with another gap and another ranking of the magnetic orders.", "r²SCAN puts the filled 5f levels of protactinium too high and the empty ones too low, so the real gap may be much wider than r²SCAN's.", "The ground state's two gaps alone don't show whether spin–orbit coupling has inverted the bands.", "With spin–orbit coupling a gap in r²SCAN+rVV10 is usually too narrow, unless the bands are inverted, so it needn't be nearer the real one than the gap without.", "r²SCAN+rVV10 can choose the wrong magnetic order, or give one to a crystal that really has none."], "caution": "Some of these results are doubtful; see the notes after them.", "values": {"electron_mass_mₑ": 0.7, "electron_masses_by_direction_mₑ": {"at 19° from a": 0.36, "at 19° from the normal to the ab plane": 1.1, "along b": 1.7}, "electron_density_of_states_mass_mₑ": 1.2, "effective_density_of_conduction_states_at_300_K_per_cm3": 3.2e+19, "conduction_bottom_at": "zone-boundary point k = (0.5, 0.5, −0.5)", "distance_to_the_next_conduction_band_of_its_spin_eV": 0.12, "distance_to_the_conduction_bottom_of_the_other_spin_eV": 0.04, "hole_mass_mₑ": "over 50", "hole_masses_by_direction_mₑ": {"at 18° from [10−1]": "over 50", "along b": "over 50", "at 11° from [101]": "over 50"}, "hole_density_of_states_mass_mₑ": 18, "effective_density_of_valence_states_at_300_K_per_cm3": 2e+21, "valence_top_at": "zone-boundary point k = (0.5, 0.5, 0)", "distance_to_the_next_valence_band_of_its_spin_eV": 1.3, "distance_to_the_valence_top_of_the_other_spin_eV": 1.36}, "structure": {"cell": {"a": 6.932, "b": 12.104, "c": 7.741, "beta": 107.72}, "sites": [["Tl", "4g", 0, 0.1661, 0], ["Pa", "2c", 0, 0, 0.5], ["Sb", "4h", 0, 0.3323, 0.5], ["S", "4i", 0.2619, 0, 0.2969], ["S", "8j", 0.2316, 0.1666, 0.6994]], "relaxed_in": "r²SCAN+rVV10", "starting_structure": "a calculated one from the Alexandria database"}, "ground_state": {"method": "r²SCAN+rVV10", "program": "dft", "energy_above_hull_meV_per_atom": 77, "magnetic_order": "ferromagnetic", "kind_of_order_is_decided_in_this_method": false}, "notes_on_the_results": {"notes": ["Spin–orbit coupling, which is left out, takes much of r²SCAN+rVV10's gap, so the real masses may be far from these, and even several times lighter.", "The valence band comes within 0.02 eV of its top at the zone-boundary point k = (0.5, 0.5, −0.5) too.", "Holes, whose edge lies at the zone-boundary point k = (0.5, 0.5, 0): 72 mₑ at 18° from [10−1], 84 along b and 150 at 11° from [101], with a harmonic mean of 92. Their band comes within 0.02 eV of that edge at the zone-boundary point k = (0.5, 0.5, −0.5), where the gap counts as direct. Their density-of-states mass, that of one band with both spins which would hold as many carriers as all their valleys do, is 18.4 mₑ. At the edge's own wavevector, the next band of its spin lies 1.47 eV lower. Among the states within 0.1 eV of the edge, that vertical distance falls to about 1.30 eV. The other spin's edge lies about 1.36 eV lower.", "The gap of these bands, 0.41 eV, is well under HSE06's, 1.70, so their edges may be other states than the real ones, or have other shapes.", "The remaining notes are on the crystal's structure and ground state.", "The ground state's moments on protactinium are the spins alone, without the orbital moments that spin–orbit coupling brings. The real moments on protactinium, and their order, may be quite different, or they may vanish.", "The magnetic order is undecided, since the lowest states are too close to rank with confidence."]}, "run_times": {"this_property": ["r²SCAN+rVV10 single point with band energies, 7 runs (11 atoms, 180 k-points, spin-polarised): from 25 s (bands at 1 k-point) to 1.9 min (bands at 320 k-points) on 16 vCPUs (Intel Xeon), summing to 6.3 min.", "BoltzTraP2, band interpolation and Boltzmann transport (11 atoms, 7 bands, 709 irreducible k-points): 28 s on 4 vCPUs (AMD EPYC).", "Together these used 1.7 vCPU-hours."]}}